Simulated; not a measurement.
{"series": "surface segregation, as the crystal changes (dopant: In; its sublattice: cation sites; face: (000-1); cover: H; with one top atom in four uncovered)", "what_changes": "the crystal", "about": "These values are gathered from the members' own records, and the series may have further members that aren't given here. A pair of members is compared in the methods that have both. The methods disagree on it if two put it in opposite orders, each by more than any stated margin, and it's otherwise too close to tell if one is within that margin. Signs are counted likewise. A percentage is null where the mean size is within the margin. Agreement between methods doesn't show that they're right.", "quantities": [{"quantity": "the segregation energy from a deep layer to the lowest site in the outermost layer of the atoms that it replaces, with any cover left in place, in eV", "methods_and_checks": ["Plane-wave PAW DFT on slabs in the DFT code, with no zero-point terms. The structures were relaxed with r²SCAN+rVV10, and any other method is a single point on those. This sort of step missed our check against measurements. Against 6 measured segregation enthalpies on Si(001) and Ge(001), r²SCAN+rVV10 was off by 0.29 eV on average (53% of their mean size), and too low in 4. On the same structures the error was 0.30 eV (53%) in HSE06-D3(BJ), 0.26 eV (47%) in rev-vdW-DF2, 0.28 eV (51%) in RPBE. Of 9 differences over 0.3 eV between those cases, r²SCAN+rVV10 had the right sign in 8, and was off by 0.39 eV (72%) on average. The references are all one laboratory's, from growth that may not have reached equilibrium, and no compound was checked. RPBE has no dispersion term, so can put a state that dispersion binds, as it does a large adsorbed molecule, far too high. The methods' agreement is therefore also counted without it. "], "members": [{"member": "AlN", "r²SCAN+rVV10": -0.19, "HSE06-D3(BJ)": -0.21, "rev-vdW-DF2": -0.2, "RPBE": -0.22, "ωB97M-V": -0.2}, {"member": "GaN", "r²SCAN+rVV10": -0.06, "HSE06-D3(BJ)": -0.04, "rev-vdW-DF2": -0.05, "RPBE": -0.06, "ωB97M-V": -0.06}], "agreement": {"margin": 0.03, "all methods but RPBE": {"on_each_member's_sign": {"agree": 2, "disagree": 0}, "on_each_pair's_order": {"agree": 1, "disagree": 0}}, "all methods": {"on_each_member's_sign": {"agree": 2, "disagree": 0}, "on_each_pair's_order": {"agree": 1, "disagree": 0}}, "HSE06-D3(BJ) against r²SCAN+rVV10": {"on_each_member's_sign": {"agree": 2, "disagree": 0}, "on_each_pair's_order": {"agree": 1, "disagree": 0}, "mean_difference": 0.0, "mean_absolute_difference_as_percent_of_the_mean_size": 16.0, "mean_absolute_difference_in_changes_between_members_as_percent_of_their_mean_size": 30.8}, "rev-vdW-DF2 against r²SCAN+rVV10": {"on_each_member's_sign": {"agree": 2, "disagree": 0}, "on_each_pair's_order": {"agree": 1, "disagree": 0}, "mean_difference": 0.0, "mean_absolute_difference_as_percent_of_the_mean_size": 8.0, "mean_absolute_difference_in_changes_between_members_as_percent_of_their_mean_size": 15.4}, "ωB97M-V against r²SCAN+rVV10": {"on_each_member's_sign": {"agree": 2, "disagree": 0}, "on_each_pair's_order": {"agree": 1, "disagree": 0}, "mean_difference": -0.005, "mean_absolute_difference_as_percent_of_the_mean_size": 4.0, "mean_absolute_difference_in_changes_between_members_as_percent_of_their_mean_size": 7.7}, "RPBE against r²SCAN+rVV10": {"on_each_member's_sign": {"agree": 2, "disagree": 0}, "on_each_pair's_order": {"agree": 1, "disagree": 0}, "mean_difference": -0.015, "mean_absolute_difference_as_percent_of_the_mean_size": 12.0, "mean_absolute_difference_in_changes_between_members_as_percent_of_their_mean_size": 23.1}}}, {"quantity": "the segregation energy from a deep layer to the lowest site in the second outermost layer of the atoms that it replaces, with any cover left in place, in eV", "methods_and_checks": ["Plane-wave PAW DFT on slabs in the DFT code, with no zero-point terms. The structures were relaxed with r²SCAN+rVV10, and any other method is a single point on those. This sort of step missed our check against measurements. Against 6 measured segregation enthalpies on Si(001) and Ge(001), r²SCAN+rVV10 was off by 0.29 eV on average (53% of their mean size), and too low in 4. On the same structures the error was 0.30 eV (53%) in HSE06-D3(BJ), 0.26 eV (47%) in rev-vdW-DF2, 0.28 eV (51%) in RPBE. Of 9 differences over 0.3 eV between those cases, r²SCAN+rVV10 had the right sign in 8, and was off by 0.39 eV (72%) on average. The references are all one laboratory's, from growth that may not have reached equilibrium, and no compound was checked. RPBE has no dispersion term, so can put a state that dispersion binds, as it does a large adsorbed molecule, far too high. The methods' agreement is therefore also counted without it. "], "members": [{"member": "AlN", "r²SCAN+rVV10": -0.14, "HSE06-D3(BJ)": -0.13, "rev-vdW-DF2": -0.13, "RPBE": -0.12, "ωB97M-V": -0.14}, {"member": "GaN", "r²SCAN+rVV10": -0.08, "HSE06-D3(BJ)": -0.07, "rev-vdW-DF2": -0.07, "RPBE": -0.05, "ωB97M-V": -0.08}], "agreement": {"margin": 0.03, "all methods but RPBE": {"on_each_member's_sign": {"agree": 2, "disagree": 0}, "on_each_pair's_order": {"agree": 1, "disagree": 0}}, "all methods": {"on_each_member's_sign": {"agree": 2, "disagree": 0}, "on_each_pair's_order": {"agree": 1, "disagree": 0}}, "HSE06-D3(BJ) against r²SCAN+rVV10": {"on_each_member's_sign": {"agree": 2, "disagree": 0}, "on_each_pair's_order": {"agree": 1, "disagree": 0}, "mean_difference": 0.01, "mean_absolute_difference_as_percent_of_the_mean_size": 9.1, "mean_absolute_difference_in_changes_between_members_as_percent_of_their_mean_size": 0.0}, "rev-vdW-DF2 against r²SCAN+rVV10": {"on_each_member's_sign": {"agree": 2, "disagree": 0}, "on_each_pair's_order": {"agree": 1, "disagree": 0}, "mean_difference": 0.01, "mean_absolute_difference_as_percent_of_the_mean_size": 9.1, "mean_absolute_difference_in_changes_between_members_as_percent_of_their_mean_size": 0.0}, "ωB97M-V against r²SCAN+rVV10": {"on_each_member's_sign": {"agree": 2, "disagree": 0}, "on_each_pair's_order": {"agree": 1, "disagree": 0}, "mean_difference": 0.0, "mean_absolute_difference_as_percent_of_the_mean_size": 0.0, "mean_absolute_difference_in_changes_between_members_as_percent_of_their_mean_size": 0.0}, "RPBE against r²SCAN+rVV10": {"on_each_member's_sign": {"agree": 2, "disagree": 0}, "on_each_pair's_order": {"agree": 1, "disagree": 0}, "mean_difference": 0.025, "mean_absolute_difference_as_percent_of_the_mean_size": 22.7, "mean_absolute_difference_in_changes_between_members_as_percent_of_their_mean_size": 16.7}}}]}